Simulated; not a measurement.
{"formula": "Ag2BiMnS4", "space_group": "Pmn2_1", "property": "band gap", "method": {"name": "HSE06, without phonons or spin–orbit coupling", "program": "dft", "known_error": "In our tests HSE06 and r²SCAN disagreed on which magnets are half-metals, as on Co₂MnSi and Co₂FeSi, and we have no test of one spin's gap against measurement."}, "notes": ["HSE06 exaggerates a metal's splitting of the spins, and can make a half-metal of one that really has no such gap, or no moments.", "The calculation keeps the crystal's symmetry, so it could miss a gap that needs orbitals or charges to order, or atoms to pair.", "The remaining notes are on the crystal's structure and ground state.", "Without a U, r²SCAN can turn an insulating sulfide or selenide with moments into a metal, as r²SCAN did GaV₄S₈ in our tests, though most such metals had no gap in HSE06 either.", "r²SCAN can give a metal moments that are too large, or that the real one lacks, and can choose the wrong order."], "structure": {"cell": {"a": 8.552, "b": 6.875, "c": 6.606}, "sites": [["Ag", "4b", 0.2511, 0.1829, 0], ["Bi", "2a", 0, 0.2985, 0.4945], ["Mn", "2a", 0, 0.6719, 0.0068], ["S", "2a", 0, 0.352, 0.8878], ["S", "2a", 0, 0.6553, 0.3648], ["S", "4b", 0.2129, 0.8341, 0.88]], "relaxed_in": "r²SCAN", "starting_structure": "a calculated one from the Alexandria database"}, "values": {"band_gap_eV": 0.0, "gap_of_one_spin_eV": 2.54}, "ground_state": {"method": "r²SCAN", "program": "dft", "energy_above_hull_meV_per_atom": 89, "band_gap_eV": 0.0, "band_gap_with_spin_orbit_eV": 0.0, "magnetic_order": "ferromagnetic"}, "notes_on_the_results": {"notes": ["The valence and conduction bands overlap, by at least 0.35 eV.", "It is a half-metal in HSE06: the minority spin has a gap of 2.54 eV, with the Fermi level about 0.5 eV above the gap's lower edge.", "In r²SCAN it is a half-metal too."]}, "run_times": {"this_property": ["HSE06 single point with band energies (16 atoms, 54 k-points, bands at 9 k-points, spin-polarised): 2.5 min on 16 vCPUs (AMD EPYC).", "HSE06 single point with band energies (16 atoms, 54 k-points, bands at 9 k-points, spin-polarised): 86 s on 32 vCPUs (AMD EPYC).", "PBEsol+U single point, 2 runs (16 atoms, 8 k-points, spin-polarised): 9 s each on 4 vCPUs (AMD EPYC).", "PBEsol+U search for the lowest filling of the orbitals (16 atoms, 8 k-points, spin-polarised, light settings): 10 s on 4 vCPUs (AMD EPYC).", "Together these used 88 vCPU-minutes."]}}